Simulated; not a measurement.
{"formula": "Pb3Fe2F12", "space_group": "P-1", "property": "infrared spectrum", "method": {"name": "r²SCAN+U (U = 2.5 eV on Fe), from the harmonic vibrations at Γ and the Born charges, with those charges from Berry phases, and with the electronic permittivity in HSE06", "program": "dft", "known_error": "In our tests of r²SCAN on 200 measured infrared and Raman lines of 41 crystals, half of the frequencies were within 1.6% and nine in ten within 7%, soft ones worst, but no intensity was compared with a measurement; none of those tests was on a magnet."}, "notes": ["In our tests HSE06's electronic permittivity was 5% below the measured one in MnO, and 7 to 25% below PBEsol+U's in four oxides.", "By symmetry, the optical modes are 51Ag, seen in Raman spectra alone; and 48Au, seen in infrared spectra alone.", "Only a few kinds of bond are examined in naming a mode's motion, so it may also stretch others.", "The lines are at their harmonic, transverse frequencies. Stability away from Γ wasn't calculated. Intensities are areas, averaged over directions and for a mole of the formula as it's written. A relative one has the largest as 100, and is null where symmetry forbids the line. Only the main shares of the kinetic energy are given.", "The values leave out spin–orbit coupling.", "The remaining notes are on the crystal's structure and ground state.", "In our tests on five chlorides and bromides, the gap in r²SCAN with a U was up to 1.5 eV too narrow. We have tested no fluoride, whose gap may be several eV too narrow.", "r²SCAN+U can choose the wrong magnetic order, or give one to a crystal that really has none."], "caution": "Some of these results are doubtful; see the notes after them.", "structure": {"cell": {"a": 7.387, "b": 7.597, "c": 9.84, "alpha": 110.18, "beta": 107.99, "gamma": 95.76}, "sites": [["Pb", "2i", 0.0897, 0.2381, 0.4715], ["Pb", "2i", 0.2695, 0.2181, 0.8831], ["Pb", "2i", 0.3112, 0.6796, 0.2997], ["Fe", "2i", 0.1672, 0.7331, 0.9319], ["Fe", "2i", 0.4953, 0.7935, 0.7085], ["F", "2i", 0.0157, 0.7076, 0.0518], ["F", "2i", 0.0126, 0.8901, 0.358], ["F", "2i", 0.0191, 0.5092, 0.7481], ["F", "2i", 0.0564, 0.8996, 0.8414], ["F", "2i", 0.3024, 0.9363, 0.6574], ["F", "2i", 0.3213, 0.5773, 0.5257], ["F", "2i", 0.3233, 0.3508, 0.2232], ["F", "2i", 0.3246, 0.5817, 0.028], ["F", "2i", 0.3436, 0.9618, 0.1192], ["F", "2i", 0.3574, 0.3264, 0.7055], ["F", "2i", 0.3784, 0.144, 0.42], ["F", "2i", 0.379, 0.7563, 0.8522]], "relaxed_in": "r²SCAN+U (U = 2.5 eV on Fe)", "starting_structure": "a calculated one from the Materials Project"}, "values": {"infrared_active_lines": 48, "strongest_line_cm-1": 460, "its_intensity_km_per_mol": 625, "total_intensity_km_per_mol": 6211, "highest_polar_longitudinal_frequency_cm-1": 594, "lines": [{"frequency_cm-1": 36, "symmetry": "Ag", "relative_intensity": null, "raman_active": true, "kinetic_energy": "Pb 90%"}, {"frequency_cm-1": 41, "symmetry": "Ag", "relative_intensity": null, "raman_active": true, "kinetic_energy": "Pb 78%, F 19%"}, {"frequency_cm-1": 45, "symmetry": "Au", "relative_intensity": 1, "raman_active": false, "kinetic_energy": "Pb 87%"}, {"frequency_cm-1": 47, "symmetry": "Ag", "relative_intensity": null, "raman_active": true, "kinetic_energy": "Pb 72%, F 24%"}, {"frequency_cm-1": 52, "symmetry": "Ag", "relative_intensity": null, "raman_active": true, "kinetic_energy": "Pb 58%, F 39%"}, {"frequency_cm-1": 53, "symmetry": "Au", "relative_intensity": 17, "raman_active": false, "kinetic_energy": "Pb 79%, F 15%"}, {"frequency_cm-1": 56, "symmetry": "Ag", "relative_intensity": null, "raman_active": true, "kinetic_energy": "Pb 96%"}, {"frequency_cm-1": 60, "symmetry": "Ag", "relative_intensity": null, "raman_active": true, "kinetic_energy": "Pb 78%, F 20%"}, {"frequency_cm-1": 62, "symmetry": "Au", "relative_intensity": 5, "raman_active": false, "kinetic_energy": "Pb 92%"}, {"frequency_cm-1": 63, "symmetry": "Ag", "relative_intensity": null, "raman_active": true, "kinetic_energy": "Pb 87%"}, {"frequency_cm-1": 64, "symmetry": "Au", "relative_intensity": 11, "raman_active": false, "kinetic_energy": "Pb 78%, F 21%"}, {"frequency_cm-1": 68, "symmetry": "Au", "relative_intensity": 17, "raman_active": false, "kinetic_energy": "Pb 74%, F 19%"}, {"frequency_cm-1": 73, "symmetry": "Ag", "relative_intensity": null, "raman_active": true, "kinetic_energy": "Pb 61%, F 34%"}, {"frequency_cm-1": 79, "symmetry": "Au", "relative_intensity": 51, "raman_active": false, "kinetic_energy": "F 45%, Pb 44%"}, {"frequency_cm-1": 79, "symmetry": "Ag", "relative_intensity": null, "raman_active": true, "kinetic_energy": "F 47%, Pb 44%"}, {"frequency_cm-1": 83, "symmetry": "Au", "relative_intensity": 26, "raman_active": false, "kinetic_energy": "F 47%, Pb 41%"}, {"frequency_cm-1": 87, "symmetry": "Ag", "relative_intensity": null, "raman_active": true, "kinetic_energy": "F 67%, Fe 21%"}, {"frequency_cm-1": 88, "symmetry": "Au", "relative_intensity": 35, "raman_active": false, "kinetic_energy": "F 47%, Pb 46%"}, {"frequency_cm-1": 94, "symmetry": "Ag", "relative_intensity": null, "raman_active": true, "kinetic_energy": "F 69%, Pb 27%", "motion": "bends Fe₄F₂₀ groups"}, {"frequency_cm-1": 98, "symmetry": "Ag", "relative_intensity": null, "raman_active": true, "kinetic_energy": "F 48%, Pb 43%"}, {"frequency_cm-1": 99, "symmetry": "Au", "relative_intensity": 4, "raman_active": false, "kinetic_energy": "F 61%, Pb 35%", "motion": "bends Fe₄F₂₀ groups"}, {"frequency_cm-1": 102, "symmetry": "Ag", "relative_intensity": null, "raman_active": true, "kinetic_energy": "F 47%, Pb 38%"}, {"frequency_cm-1": 103, "symmetry": "Au", "relative_intensity": 3, "raman_active": false, "kinetic_energy": "F 74%, Pb 24%", "motion": "bends Fe₄F₂₀ groups"}, {"frequency_cm-1": 109, "symmetry": "Ag", "relative_intensity": null, "raman_active": true, "kinetic_energy": "Pb 49%, F 42%"}, {"frequency_cm-1": 110, "symmetry": "Au", "relative_intensity": 12, "raman_active": false, "kinetic_energy": "F 87%", "motion": "bends Fe₄F₂₀ groups"}, {"frequency_cm-1": 112, "symmetry": "Au", "relative_intensity": 0, "raman_active": false, "kinetic_energy": "F 74%, Pb 21%", "motion": "bends Fe₄F₂₀ groups"}, {"frequency_cm-1": 119, "symmetry": "Ag", "relative_intensity": null, "raman_active": true, "kinetic_energy": "F 68%, Fe 16%, Pb 16%"}, {"frequency_cm-1": 122, "symmetry": "Au", "relative_intensity": 3, "raman_active": false, "kinetic_energy": "F 69%, Pb 21%", "motion": "bends Fe₄F₂₀ groups"}, {"frequency_cm-1": 131, "symmetry": "Ag", "relative_intensity": null, "raman_active": true, "kinetic_energy": "F 67%, Fe 27%", "motion": "bends Fe₄F₂₀ groups"}, {"frequency_cm-1": 132, "symmetry": "Au", "relative_intensity": 17, "raman_active": false, "kinetic_energy": "F 77%, Pb 21%", "motion": "bends Fe₄F₂₀ groups"}, {"frequency_cm-1": 138, "symmetry": "Ag", "relative_intensity": null, "raman_active": true, "kinetic_energy": "F 89%", "motion": "bends Fe₄F₂₀ groups"}, {"frequency_cm-1": 145, "symmetry": "Au", "relative_intensity": 6, "raman_active": false, "kinetic_energy": "F 93%", "motion": "bends Fe₄F₂₀ groups"}, {"frequency_cm-1": 146, "symmetry": "Ag", "relative_intensity": null, "raman_active": true, "kinetic_energy": "F 80%, Fe 15%", "motion": "bends Fe₄F₂₀ groups"}, {"frequency_cm-1": 154, "symmetry": "Ag", "relative_intensity": null, "raman_active": true, "kinetic_energy": "F 88%", "motion": "bends Fe₄F₂₀ groups"}, {"frequency_cm-1": 159, "symmetry": "Au", "relative_intensity": 13, "raman_active": false, "kinetic_energy": "F 92%", "motion": "bends Fe₄F₂₀ groups"}, {"frequency_cm-1": 160, "symmetry": "Ag", "relative_intensity": null, "raman_active": true, "kinetic_energy": "F 93%", "motion": "bends Fe₄F₂₀ groups"}, {"frequency_cm-1": 164, "symmetry": "Au", "relative_intensity": 13, "raman_active": false, "kinetic_energy": "F 96%", "motion": "bends Fe₄F₂₀ groups"}, {"frequency_cm-1": 166, "symmetry": "Au", "relative_intensity": 17, "raman_active": false, "kinetic_energy": "F 91%", "motion": "bends Fe₄F₂₀ groups"}, {"frequency_cm-1": 169, "symmetry": "Ag", "relative_intensity": null, "raman_active": true, "kinetic_energy": "F 96%", "motion": "bends Fe₄F₂₀ groups"}, {"frequency_cm-1": 173, "symmetry": "Ag", "relative_intensity": null, "raman_active": true, "kinetic_energy": "F 85%", "motion": "bends Fe₄F₂₀ groups"}, {"frequency_cm-1": 176, "symmetry": "Au", "relative_intensity": 9, "raman_active": false, "kinetic_energy": "F 86%", "motion": "bends Fe₄F₂₀ groups"}, {"frequency_cm-1": 184, "symmetry": "Au", "relative_intensity": 18, "raman_active": false, "kinetic_energy": "F 84%", "motion": "bends Fe₄F₂₀ groups"}, {"frequency_cm-1": 189, "symmetry": "Au", "relative_intensity": 20, "raman_active": false, "kinetic_energy": "F 90%", "motion": "bends Fe₄F₂₀ groups"}, {"frequency_cm-1": 190, "symmetry": "Ag", "relative_intensity": null, "raman_active": true, "kinetic_energy": "F 88%", "motion": "bends Fe₄F₂₀ groups"}, {"frequency_cm-1": 193, "symmetry": "Ag", "relative_intensity": null, "raman_active": true, "kinetic_energy": "F 92%", "motion": "bends Fe₄F₂₀ groups"}, {"frequency_cm-1": 196, "symmetry": "Au", "relative_intensity": 33, "raman_active": false, "kinetic_energy": "F 87%", "motion": "bends Fe₄F₂₀ groups"}, {"frequency_cm-1": 198, "symmetry": "Ag", "relative_intensity": null, "raman_active": true, "kinetic_energy": "F 82%", "motion": "bends Fe₄F₂₀ groups"}, {"frequency_cm-1": 202, "symmetry": "Au", "relative_intensity": 8, "raman_active": false, "kinetic_energy": "F 90%", "motion": "bends Fe₄F₂₀ groups"}, {"frequency_cm-1": 204, "symmetry": "Ag", "relative_intensity": null, "raman_active": true, "kinetic_energy": "F 95%", "motion": "bends Fe₄F₂₀ groups"}, {"frequency_cm-1": 209, "symmetry": "Au", "relative_intensity": 27, "raman_active": false, "kinetic_energy": "F 92%", "motion": "stretches Pb–F"}, {"frequency_cm-1": 212, "symmetry": "Au", "relative_intensity": 8, "raman_active": false, "kinetic_energy": "F 86%", "motion": "bends Fe₄F₂₀ groups"}, {"frequency_cm-1": 216, "symmetry": "Ag", "relative_intensity": null, "raman_active": true, "kinetic_energy": "F 88%", "motion": "bends Fe₄F₂₀ groups"}, {"frequency_cm-1": 218, "symmetry": "Ag", "relative_intensity": null, "raman_active": true, "kinetic_energy": "F 82%, Fe 17%", "motion": "bends Fe₄F₂₀ groups"}, {"frequency_cm-1": 220, "symmetry": "Au", "relative_intensity": 33, "raman_active": false, "kinetic_energy": "F 87%", "motion": "bends Fe₄F₂₀ groups"}, {"frequency_cm-1": 230, "symmetry": "Au", "relative_intensity": 6, "raman_active": false, "kinetic_energy": "F 92%", "motion": "bends Fe₄F₂₀ groups"}, {"frequency_cm-1": 237, "symmetry": "Ag", "relative_intensity": null, "raman_active": true, "kinetic_energy": "F 89%", "motion": "stretches Pb–F"}, {"frequency_cm-1": 237, "symmetry": "Au", "relative_intensity": 14, "raman_active": false, "kinetic_energy": "F 92%", "motion": "stretches Pb–F"}, {"frequency_cm-1": 239, "symmetry": "Au", "relative_intensity": 8, "raman_active": false, "kinetic_energy": "F 83%, Fe 16%", "motion": "bends Fe₄F₂₀ groups"}, {"frequency_cm-1": 243, "symmetry": "Ag", "relative_intensity": null, "raman_active": true, "kinetic_energy": "F 88%", "motion": "bends Fe₄F₂₀ groups"}, {"frequency_cm-1": 246, "symmetry": "Ag", "relative_intensity": null, "raman_active": true, "kinetic_energy": "F 95%", "motion": "stretches Pb–F"}, {"frequency_cm-1": 247, "symmetry": "Au", "relative_intensity": 18, "raman_active": false, "kinetic_energy": "F 79%, Fe 20%", "motion": "bends Fe₄F₂₀ groups"}, {"frequency_cm-1": 252, "symmetry": "Au", "relative_intensity": 9, "raman_active": false, "kinetic_energy": "F 70%, Fe 29%", "motion": "bends Fe₄F₂₀ groups"}, {"frequency_cm-1": 257, "symmetry": "Ag", "relative_intensity": null, "raman_active": true, "kinetic_energy": "F 90%", "motion": "bends Fe₄F₂₀ groups"}, {"frequency_cm-1": 261, "symmetry": "Ag", "relative_intensity": null, "raman_active": true, "kinetic_energy": "F 97%", "motion": "bends Fe₄F₂₀ groups"}, {"frequency_cm-1": 263, "symmetry": "Ag", "relative_intensity": null, "raman_active": true, "kinetic_energy": "F 87%", "motion": "bends Fe₄F₂₀ groups"}, {"frequency_cm-1": 263, "symmetry": "Au", "relative_intensity": 10, "raman_active": false, "kinetic_energy": "F 81%, Fe 18%", "motion": "bends Fe₄F₂₀ groups"}, {"frequency_cm-1": 271, "symmetry": "Au", "relative_intensity": 42, "raman_active": false, "kinetic_energy": "F 71%, Fe 28%", "motion": "bends Fe₄F₂₀ groups"}, {"frequency_cm-1": 271, "symmetry": "Ag", "relative_intensity": null, "raman_active": true, "kinetic_energy": "F 87%", "motion": "stretches Pb–F"}, {"frequency_cm-1": 275, "symmetry": "Ag", "relative_intensity": null, "raman_active": true, "kinetic_energy": "F 67%, Fe 32%", "motion": "bends Fe₄F₂₀ groups"}, {"frequency_cm-1": 280, "symmetry": "Au", "relative_intensity": 3, "raman_active": false, "kinetic_energy": "F 67%, Fe 32%", "motion": "stretches Pb–F"}, {"frequency_cm-1": 283, "symmetry": "Ag", "relative_intensity": null, "raman_active": true, "kinetic_energy": "F 96%", "motion": "bends Fe₄F₂₀ groups"}, {"frequency_cm-1": 285, "symmetry": "Ag", "relative_intensity": null, "raman_active": true, "kinetic_energy": "F 71%, Fe 27%", "motion": "bends Fe₄F₂₀ groups"}, {"frequency_cm-1": 295, "symmetry": "Au", "relative_intensity": 8, "raman_active": false, "kinetic_energy": "F 80%, Fe 19%", "motion": "stretches Pb–F"}, {"frequency_cm-1": 296, "symmetry": "Ag", "relative_intensity": null, "raman_active": true, "kinetic_energy": "F 78%, Fe 20%", "motion": "stretches Pb–F"}, {"frequency_cm-1": 305, "symmetry": "Au", "relative_intensity": 30, "raman_active": false, "kinetic_energy": "F 90%", "motion": "stretches Pb–F"}, {"frequency_cm-1": 315, "symmetry": "Au", "relative_intensity": 14, "raman_active": false, "kinetic_energy": "F 96%", "motion": "stretches Pb–F"}, {"frequency_cm-1": 325, "symmetry": "Au", "relative_intensity": 7, "raman_active": false, "kinetic_energy": "F 76%, Fe 23%"}, {"frequency_cm-1": 326, "symmetry": "Ag", "relative_intensity": null, "raman_active": true, "kinetic_energy": "F 92%", "motion": "stretches Pb–F"}, {"frequency_cm-1": 337, "symmetry": "Ag", "relative_intensity": null, "raman_active": true, "kinetic_energy": "F 80%, Fe 18%", "motion": "stretches Pb–F"}, {"frequency_cm-1": 375, "symmetry": "Ag", "relative_intensity": null, "raman_active": true, "kinetic_energy": "F 94%", "motion": "stretches Fe–F antisymmetrically"}, {"frequency_cm-1": 376, "symmetry": "Au", "relative_intensity": 24, "raman_active": false, "kinetic_energy": "F 94%", "motion": "stretches Fe–F antisymmetrically"}, {"frequency_cm-1": 393, "symmetry": "Au", "relative_intensity": 5, "raman_active": false, "kinetic_energy": "F 98%", "motion": "stretches Fe–F antisymmetrically"}, {"frequency_cm-1": 401, "symmetry": "Ag", "relative_intensity": null, "raman_active": true, "kinetic_energy": "F 93%", "motion": "stretches Fe–F antisymmetrically"}, {"frequency_cm-1": 415, "symmetry": "Ag", "relative_intensity": null, "raman_active": true, "kinetic_energy": "F 81%, Fe 19%", "motion": "stretches Fe–F antisymmetrically"}, {"frequency_cm-1": 431, "symmetry": "Au", "relative_intensity": 8, "raman_active": false, "kinetic_energy": "F 76%, Fe 24%", "motion": "stretches Fe–F"}, {"frequency_cm-1": 449, "symmetry": "Ag", "relative_intensity": null, "raman_active": true, "kinetic_energy": "F 71%, Fe 29%", "motion": "stretches Fe–F antisymmetrically"}, {"frequency_cm-1": 455, "symmetry": "Au", "relative_intensity": 68, "raman_active": false, "kinetic_energy": "F 77%, Fe 23%", "motion": "stretches Fe–F"}, {"frequency_cm-1": 455, "symmetry": "Ag", "relative_intensity": null, "raman_active": true, "kinetic_energy": "F 79%, Fe 21%", "motion": "stretches Fe–F antisymmetrically"}, {"frequency_cm-1": 460, "symmetry": "Au", "relative_intensity": 100, "raman_active": false, "kinetic_energy": "F 78%, Fe 21%", "motion": "stretches Fe–F"}, {"frequency_cm-1": 468, "symmetry": "Au", "relative_intensity": 95, "raman_active": false, "kinetic_energy": "F 74%, Fe 26%", "motion": "stretches Fe–F"}, {"frequency_cm-1": 475, "symmetry": "Ag", "relative_intensity": null, "raman_active": true, "kinetic_energy": "F 68%, Fe 32%", "motion": "stretches Fe–F antisymmetrically"}, {"frequency_cm-1": 477, "symmetry": "Ag", "relative_intensity": null, "raman_active": true, "kinetic_energy": "F 73%, Fe 27%", "motion": "stretches Fe–F antisymmetrically"}, {"frequency_cm-1": 493, "symmetry": "Au", "relative_intensity": 10, "raman_active": false, "kinetic_energy": "F 69%, Fe 31%", "motion": "stretches Fe–F antisymmetrically"}, {"frequency_cm-1": 494, "symmetry": "Ag", "relative_intensity": null, "raman_active": true, "kinetic_energy": "F 71%, Fe 28%", "motion": "stretches Fe–F antisymmetrically"}, {"frequency_cm-1": 500, "symmetry": "Au", "relative_intensity": 76, "raman_active": false, "kinetic_energy": "F 74%, Fe 26%", "motion": "stretches Fe–F antisymmetrically"}, {"frequency_cm-1": 535, "symmetry": "Ag", "relative_intensity": null, "raman_active": true, "kinetic_energy": "F 84%, Fe 16%", "motion": "stretches Fe–F symmetrically"}, {"frequency_cm-1": 554, "symmetry": "Au", "relative_intensity": 11, "raman_active": false, "kinetic_energy": "F 94%", "motion": "stretches Fe–F"}, {"frequency_cm-1": 563, "symmetry": "Au", "relative_intensity": 21, "raman_active": false, "kinetic_energy": "F 94%", "motion": "stretches Fe–F"}, {"frequency_cm-1": 583, "symmetry": "Ag", "relative_intensity": null, "raman_active": true, "kinetic_energy": "F 96%", "motion": "stretches Fe–F"}]}, "ground_state": {"method": "r²SCAN+U", "program": "dft", "energy_above_hull_meV_per_atom": 0, "magnetic_order": "ferrimagnetic"}, "notes_on_the_results": {"notes": ["The second strongest line, at 468 cm⁻¹, is 95% as strong as the strongest, so a small error could make them change places.", "The Born charges, as means over directions and each element's atoms, are 3.22 for Pb, 3.69 for Fe and −1.42 for F. A line's dipole needn't follow from the mean Born charges, since their principal values run from −2.39 to −0.60 for F.", "The remaining notes are on the crystal's structure and ground state.", "Its opposed Fe moments are equal, as in an antiferromagnet, and it counts as ferrimagnetic only because no symmetry relates their sites."]}, "run_times": {"this_property": ["r²SCAN+U finite-difference Γ-point phonons with their ground state (34 atoms, 3×3×3 k-mesh, spin-polarised): 43 min on 16 vCPUs (Intel Xeon).", "r²SCAN+U single point with Berry-phase polarisation, 103 runs (34 atoms, 3×3×3 k-mesh, spin-polarised): 16 s to 3.1 min each on 16 vCPUs, summing to 85 min.", "HSE06 single point (34 atoms, 8 k-points, spin-polarised): 1.8 min on 16 vCPUs (Intel Xeon).", "HSE06 DFPT permittivity and Born charges with their ground state (34 atoms, 8 k-points, further k-points of its own for the field's response, spin-polarised): 11 min on 32 vCPUs (Intel Xeon).", "Together these used 41 vCPU-hours."]}}